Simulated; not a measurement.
{"material": "amorphous SiO₂/largely crystalline HfO₂ with an oxide layer of 75% U and 25% Te", "family": "dipole layers between amorphous silica and largely crystalline hafnia", "design": {"dopant": "Te", "codopant": "U", "share": 75}, "added_cations_1e14_per_cm2": {"Te": 1.81, "U": 5.44}, "method": "Learned potentials made this structure. NEP89 quenched the two films, and PET-MAD relaxed them, and then, with every mass set to 25 u, melted the middle of the stack at 5000 K, held it at 3200 K for 4.5 ps, cooled it to 1400 K in 9 ps and then to 100 K, and relaxed it. r²SCAN at 500 eV (PAW, Γ point, dipole correction) then relaxed it for up to 12 steps, towards 0.12 eV/Å. Atoms tagged 0 stayed where the potentials put them, and those tagged 2 moved as one body. The undoped stacks' and crystalline oxides' values were calculated beforehand in the DFT code, with the same PAW files. A threshold shift is the vacuum step of a blank, which is the same stack with a layer of HfO₂, less this stack's.", "check_against_measurements": "This method missed its check: for six elements, differences between mean shifts were 0.32 V off, where 0.25 was allowed and predicting no change gives 0.44. That supports a large change's direction, and not its size. The other quantities are unchecked. No measured shift was compared for Te. No measured shift was compared for U.", "limits": "There is no silicon channel, gate metal or fixed charge, and the layer was put at the interface by hand. The potentials have no explicit long-range electrostatics. PET-MAD's energies favour large dipoles more than r²SCAN's do, so it probably exaggerates differences between layers. The slab's free faces can set its gap. The melt's height is fixed by an assumed volume for each oxide, which the added thickness mostly repeats.", "note": "This is one small glass. Its step scatters from glass to glass by 0.6 to 1.2 V, depending on the layer, so only the mean of many is a prediction. A state's shares are as the DFT code divides it among the atoms, and another division would give other shares.", "zero_of_the_shifts": "The blank only adds HfO₂ to HfO₂, which should shift nothing, yet its vacuum step lies 0.26 ± 0.05 V from that of the stack with no layer, for an unknown cause. So the zero of these shifts is unsure by about that much, and those from the blank were mostly more negative than the measured ones.", "threshold_shift_of_all_cells_V": {"mean": -0.305, "standard_error": 0.071, "cells": 121, "mean_from_the_stack_with_no_layer": -0.029}, "r2SCAN": {"vacuum_step_hafnia_less_silica_eV": -2.822, "slab_gap_eV": 1.095, "highest_filled_state_shares": {"O": 0.94, "Si": 0.05, "Hf": 0.0, "U": 0.01, "Te": 0.0}, "lowest_empty_state_shares": {"O": 0.13, "Si": 0.0, "Hf": 0.01, "U": 0.87, "Te": 0.0}, "threshold_shift_V": 1.651, "largest_force_left_eV_per_angstrom": 0.218, "dopants": {"Te": {"effective_coordination_number": 3.07, "oxygen_bond_angstrom": 1.925, "share_of_its_oxygens_on_Si": 0.2, "share_of_its_oxygens_on_Hf": 0.6}, "U": {"effective_coordination_number": 4.71, "oxygen_bond_angstrom": 2.038, "share_of_its_oxygens_on_Si": 0.15, "share_of_its_oxygens_on_Hf": 0.63}}, "Si_O_Si_bridges": 46, "oxygens_on_one_Si": 5, "O_O_bonds": 0}, "structure_from_the_learned_potentials": {"cell_angstrom": [10.5, 10.5, 30.0], "elements": "O O O O O Si Si O O O O O O O Si O O Si O O O Si Si Si Si O O Si O O O Si O Si O O O O O O O Si O O O Si O Si O O Si Si O O Si O Si O O Si Si O O O Si O Si O O Si O Si Hf Hf Hf Hf Hf O O O O Hf O O Hf O Hf Hf Hf O O O O Hf O Hf O O O O O O O O O O O O O O O Hf Hf O Hf O Hf O O O Hf O Hf O O O O Hf O Hf O Hf Hf Hf O O O O O O O O O Hf O O U O O O O U O Te O U U O O Te O O O O O O U O O O O O U O", "tags": "111011110011111000011110100010110000011011011000010000010010110001100001212121212122212122111222111222212211211212212212111122111111212212212211111111111111111111111111111111", "positions_angstrom": [[2.847, 8.722, 12.705], [2.574, 10.002, 10.48], [2.212, 4.377, 9.789], [6.349, 4.383, 5.59], [7.066, 9.042, 9.031], [3.281, 7.233, 12.412], [3.124, 5.028, 10.945], [4.8, 7.352, 11.886], [3.03, 7.819, 5.942], [0.044, 4.913, 8.32], [10.365, 0.301, 9.759], [8.405, 3.719, 12.316], [8.444, 9.93, 11.396], [4.619, 5.321, 10.479], [2.164, 10.038, 12.07], [4.617, 9.996, 6.11], [5.6, 1.878, 5.596], [1.66, 4.864, 8.376], [2.139, 3.711, 7.344], [2.392, 6.468, 11.307], [7.105, 7.758, 11.278], [6.949, 4.256, 12.794], [2.622, 9.864, 8.858], [7.954, 4.515, 5.854], [5.871, 6.488, 10.871], [3.749, 8.804, 8.291], [10.024, 2.492, 7.276], [2.183, 3.877, 5.723], [7.275, 1.87, 10.797], [4.959, 3.397, 7.669], [6.271, 10.368, 17.98], [8.658, 2.663, 11.132], [3.728, 3.622, 5.293], [8.817, 10.15, 5.99], [9.662, 0.844, 5.258], [1.021, 2.878, 5.128], [1.15, 9.013, 8.288], [5.817, 3.086, 12.567], [6.304, 6.589, 9.238], [2.187, 6.271, 7.781], [3.828, 4.791, 19.172], [5.812, 1.875, 11.488], [5.723, 0.973, 8.068], [9.445, 8.384, 9.672], [3.161, 0.93, 8.418], [6.803, 7.678, 8.141], [1.872, 5.429, 5.315], [10.202, 9.527, 8.772], [5.679, 7.827, 6.972], [5.588, 0.501, 12.4], [5.149, 3.364, 6.041], [10.038, 2.383, 5.648], [9.385, 9.998, 7.491], [8.171, 4.303, 7.469], [5.798, 0.552, 6.486], [4.747, 2.083, 10.245], [9.48, 3.697, 8.217], [8.848, 3.365, 5.108], [9.743, 1.676, 11.808], [4.233, 8.568, 6.777], [7.976, 8.735, 10.371], [9.169, 3.238, 9.72], [7.244, 10.468, 6.107], [8.555, 5.945, 5.337], [9.135, 7.288, 6.057], [2.913, 4.152, 12.304], [4.541, 1.93, 8.618], [8.223, 7.359, 7.416], [0.26, 7.228, 6.234], [1.817, 6.752, 6.27], [8.934, 8.699, 5.255], [9.898, 0.163, 11.317], [1.049, 1.4, 24.456], [5.094, 5.009, 20.761], [3.644, 3.15, 23.371], [0.144, 8.451, 20.742], [8.892, 6.65, 23.348], [4.31, 3.19, 21.312], [2.527, 4.899, 23.076], [3.89, 6.697, 20.946], [7.772, 4.901, 23.063], [3.626, 3.242, 17.71], [5.014, 3.154, 24.845], [7.456, 10.144, 24.881], [6.308, 1.399, 24.467], [4.137, 8.627, 19.175], [3.644, 6.652, 23.368], [10.021, 1.263, 17.296], [8.89, 10.15, 23.347], [2.201, 3.148, 24.892], [1.686, 2.875, 14.415], [9.919, 7.05, 16.952], [7.847, 4.926, 16.942], [6.309, 4.9, 24.465], [10.259, 3.15, 24.823], [1.053, 4.898, 24.458], [4.866, 9.763, 15.143], [9.129, 8.336, 19.392], [1.147, 6.544, 21.141], [5.054, 1.406, 22.886], [5.054, 8.4, 22.884], [7.458, 6.65, 24.879], [2.199, 6.65, 24.885], [1.873, 9.203, 15.032], [7.773, 8.4, 23.06], [10.301, 1.404, 22.866], [8.891, 9.96, 17.149], [1.199, 3.12, 20.491], [10.302, 8.404, 22.868], [10.37, 3.322, 17.434], [7.054, 7.939, 16.551], [6.31, 8.398, 24.463], [3.023, 6.73, 18.93], [7.457, 3.151, 24.881], [1.053, 8.401, 24.456], [9.184, 6.586, 21.275], [3.642, 10.153, 23.368], [5.013, 10.153, 24.84], [5.658, 7.048, 14.608], [2.198, 10.151, 24.889], [2.568, 10.189, 19.316], [9.154, 10.157, 21.187], [5.007, 1.378, 20.691], [3.848, 10.183, 21.153], [10.26, 6.651, 24.822], [5.013, 6.652, 24.844], [4.397, 6.884, 17.321], [5.356, 8.445, 20.785], [5.477, 3.788, 17.206], [5.114, 8.97, 17.276], [6.426, 2.321, 19.568], [7.894, 6.632, 19.754], [8.89, 3.151, 23.348], [10.358, 1.346, 20.647], [2.526, 1.402, 23.073], [10.301, 4.898, 22.87], [9.256, 5.14, 19.099], [2.528, 8.404, 23.075], [5.052, 4.905, 22.885], [0.914, 0.875, 18.722], [10.257, 10.156, 24.822], [7.772, 1.4, 23.07], [0.366, 5.255, 15.108], [7.804, 9.976, 19.253], [1.179, 10.226, 20.927], [8.089, 2.164, 16.852], [2.372, 4.522, 14.315], [8.906, 1.271, 19.174], [3.485, 1.845, 16.137], [4.475, 4.477, 14.899], [7.034, 4.678, 14.361], [7.435, 3.383, 18.19], [0.538, 9.898, 12.155], [8.565, 8.712, 15.75], [6.66, 4.923, 19.448], [10.385, 5.237, 17.031], [2.631, 0.295, 15.314], [1.626, 8.311, 19.269], [3.673, 1.569, 19.139], [5.879, 9.418, 13.522], [3.26, 9.914, 17.31], [0.647, 0.876, 15.818], [7.516, 9.866, 14.489], [2.412, 4.395, 16.677], [9.304, 3.187, 21.208], [2.97, 6.397, 13.844], [5.805, 5.612, 15.779], [6.631, 8.133, 19.167], [6.427, 6.678, 21.195], [1.291, 5.634, 18.75], [6.405, 10.235, 20.755], [6.683, 5.476, 11.842], [0.274, 4.837, 20.69], [2.657, 0.67, 13.103]]}, "structure_after_r2SCAN": {"cell_angstrom": [10.5, 10.5, 30.0], "elements": "O O O O O Si Si O O O O O O O Si O O Si O O O Si Si Si Si O O Si O O O Si O Si O O O O O O O Si O O O Si O Si O O Si Si O O Si O Si O O Si Si O O O Si O Si O O Si O Si Hf Hf Hf Hf Hf O O O O Hf O O Hf O Hf Hf Hf O O O O Hf O Hf O O O O O O O O O O O O O O O Hf Hf O Hf O Hf O O O Hf O Hf O O O O Hf O Hf O Hf Hf Hf O O O O O O O O O Hf O O U O O O O U O Te O U U O O Te O O O O O O U O O O O O U O", "tags": "111011110011111000011110100010110000011011011000010000010010110001100001212121212122212122111222111222212211211212212212111122111111212212212211111111111111111111111111111111", "positions_angstrom": [[2.794, 8.839, 12.609], [2.527, 10.07, 10.388], [2.23, 4.396, 9.788], [6.349, 4.383, 5.59], [7.053, 9.054, 9.021], [3.333, 7.401, 12.26], [3.166, 5.119, 10.867], [4.816, 7.594, 11.669], [3.03, 7.819, 5.942], [0.044, 4.913, 8.32], [10.331, 0.333, 9.732], [8.31, 3.779, 12.309], [8.396, 9.996, 11.341], [4.646, 5.424, 10.423], [2.118, 10.136, 11.95], [4.617, 9.996, 6.11], [5.6, 1.878, 5.596], [1.66, 4.864, 8.376], [2.139, 3.711, 7.344], [2.413, 6.543, 11.242], [7.19, 7.766, 11.269], [6.843, 4.299, 12.761], [2.609, 9.884, 8.781], [7.954, 4.515, 5.854], [5.899, 6.581, 10.836], [3.749, 8.804, 8.291], [10.024, 2.492, 7.276], [2.183, 3.877, 5.723], [7.216, 1.979, 10.727], [4.959, 3.397, 7.669], [6.474, 11.064, 17.66], [8.603, 2.732, 11.119], [3.728, 3.622, 5.293], [8.817, 10.15, 5.99], [9.662, 0.844, 5.258], [1.021, 2.878, 5.128], [1.15, 9.013, 8.288], [5.711, 3.149, 12.489], [6.369, 6.587, 9.236], [2.187, 6.271, 7.781], [4.054, 5.467, 18.738], [5.732, 1.993, 11.354], [5.723, 0.973, 8.068], [9.464, 8.394, 9.686], [3.144, 0.941, 8.318], [6.803, 7.678, 8.141], [1.872, 5.429, 5.315], [10.202, 9.527, 8.772], [5.679, 7.827, 6.972], [5.49, 0.591, 12.204], [5.149, 3.364, 6.041], [10.038, 2.383, 5.648], [9.385, 9.998, 7.491], [8.171, 4.303, 7.469], [5.798, 0.552, 6.486], [4.658, 2.185, 10.155], [9.48, 3.697, 8.217], [8.848, 3.365, 5.108], [9.663, 1.732, 11.812], [4.233, 8.568, 6.777], [7.992, 8.757, 10.332], [9.181, 3.288, 9.738], [7.244, 10.468, 6.107], [8.555, 5.945, 5.337], [9.135, 7.288, 6.057], [3.049, 4.237, 12.242], [4.511, 1.945, 8.538], [8.223, 7.359, 7.416], [0.26, 7.228, 6.234], [1.817, 6.752, 6.27], [8.934, 8.699, 5.255], [9.853, 0.238, 11.279], [1.374, 2.106, 24.046], [5.361, 5.662, 20.322], [3.968, 3.856, 22.961], [0.409, 9.162, 20.337], [9.216, 7.356, 22.938], [4.57, 3.88, 20.899], [2.852, 5.604, 22.666], [4.186, 7.363, 20.568], [8.097, 5.606, 22.653], [3.821, 3.847, 17.238], [5.339, 3.86, 24.435], [7.781, 10.85, 24.471], [6.633, 2.104, 24.057], [4.371, 9.297, 18.836], [3.969, 7.357, 22.958], [10.264, 1.88, 16.926], [9.214, 10.855, 22.937], [2.525, 3.853, 24.482], [1.451, 3.258, 14.121], [10.046, 7.677, 16.549], [8.105, 5.545, 16.592], [6.634, 5.605, 24.055], [10.583, 3.855, 24.413], [1.378, 5.603, 24.048], [5.067, 10.118, 14.865], [9.365, 9.037, 19.027], [1.484, 7.242, 20.715], [5.378, 2.112, 22.476], [5.379, 9.106, 22.474], [7.782, 7.356, 24.469], [2.524, 7.356, 24.475], [2.14, 9.546, 14.958], [8.098, 9.105, 22.65], [10.625, 2.109, 22.456], [9.071, 10.608, 16.816], [1.511, 3.84, 20.137], [10.626, 9.11, 22.458], [10.284, 3.91, 17.244], [7.291, 8.565, 16.131], [6.635, 9.103, 24.053], [3.271, 7.435, 18.62], [7.782, 3.857, 24.471], [1.377, 9.107, 24.046], [9.51, 7.28, 20.857], [3.967, 10.859, 22.958], [5.338, 10.859, 24.43], [5.872, 7.206, 14.379], [2.523, 10.856, 24.479], [2.855, 10.885, 18.954], [9.47, 10.858, 20.795], [5.298, 2.072, 20.293], [4.134, 10.885, 20.758], [10.584, 7.357, 24.412], [5.338, 7.357, 24.434], [4.653, 7.525, 17.051], [5.636, 9.132, 20.399], [5.879, 4.26, 17.111], [5.435, 9.57, 16.963], [6.834, 2.983, 19.402], [8.148, 7.334, 19.362], [9.215, 3.856, 22.938], [10.674, 2.047, 20.248], [2.85, 2.108, 22.663], [10.626, 5.604, 22.46], [9.514, 5.856, 18.732], [2.853, 9.109, 22.665], [5.376, 5.61, 22.475], [1.188, 1.588, 18.346], [10.582, 10.861, 24.412], [8.097, 2.105, 22.66], [0.543, 5.837, 14.754], [8.048, 10.67, 18.881], [1.476, 10.935, 20.549], [8.224, 2.711, 16.564], [2.408, 4.762, 14.138], [9.183, 1.922, 18.81], [3.55, 2.465, 15.723], [4.286, 4.984, 15.443], [6.817, 4.674, 14.343], [7.864, 3.957, 17.954], [0.499, 9.991, 12.13], [8.837, 9.347, 15.422], [6.98, 5.594, 19.11], [10.64, 5.858, 16.683], [2.822, 0.703, 15.025], [1.86, 9.034, 18.867], [3.99, 2.255, 18.716], [6.139, 9.702, 13.319], [3.547, 10.568, 16.978], [0.813, 1.199, 15.5], [7.691, 10.464, 14.201], [2.111, 4.718, 16.469], [9.603, 3.907, 20.754], [3.192, 6.562, 13.691], [6.036, 5.997, 15.721], [6.86, 8.801, 18.717], [6.727, 7.392, 20.803], [1.503, 6.346, 18.359], [6.69, 10.884, 20.397], [6.589, 5.581, 11.907], [0.549, 5.549, 20.279], [2.654, 0.862, 12.859]]}, "run_times": ["melt and quench of 2 cells with the learned potential PET-MAD, 64 runs (174 atoms): 2,227 to 6,177 s each on 4 vCPUs (AMD EPYC, Intel Xeon).", "r²SCAN relaxation, 127 runs (174 atoms): 573 to 6,241 s each on 16 vCPUs (AMD EPYC, Intel Xeon).", "HSE06 single point, 4 runs (174 atoms): 844 to 1,177 s each on 16 vCPUs (AMD EPYC)."]}